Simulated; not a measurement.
{"title": "First ligand exchange, on hydroxylated monoclinic ZrO₂(-111), with 4.5 bridging OH per nm²: MoO₂Cl₂ binds at O–H and loses Cl as HCl", "sort": "first ligand exchange", "process": "Steps of this sort occur in a precursor's half-cycle of atomic layer deposition. These molecules and this surface are one of many combinations that were calculated for comparison, and need not be a working process.", "equation": "O–H* + MoO₂Cl₂ → O–MoO₂Cl* + HCl", "notation": "A star marks what is bound to the surface.", "surface": "hydroxylated monoclinic ZrO₂(-111), with 4.5 bridging OH per nm²", "molecules": ["MoO₂Cl₂, dichlorodioxomolybdenum", "HCl, hydrogen chloride"], "series": [{"series": "on several surfaces: MoO₂Cl₂ binds at X–H and loses Cl as HCl", "what_changes": "the surface", "here": "hydroxylated monoclinic ZrO₂(-111), with 4.5 bridging OH per nm²"}], "method": {"slab": "The slab was cut from the bulk crystal, with 3 trilayers, of which the lowest is held. Water was split on it, at places that were sought with the learned potential PET-MAD and ranked in r²SCAN+rVV10. Its back has the same ending, which is held too. The cell has r²SCAN+rVV10's own lattice constants. Every OH bridges two Zr, whereas half of those on the like face of HfO₂ are terminal, so the two differ in their sites as well as their cation. For this record DFT relaxed all but the 45 held atoms of the slab's 126 (Zr₃₆H₁₂O₇₈), in a periodic cell of 11.97 by 12.18 Å at 114° (1.33 nm²) that is 25 Å high.", "dft": "Plane-wave PAW DFT in our DFT code, with a cutoff of 540 eV (around which the plane waves fade out), the Γ point alone, Gaussian smearing of 0.01 eV and a dipole correction. Each gas is one molecule in a box, at the same cutoff. Structures were converged on r²SCAN+rVV10's own forces, to 0.03 eV/Å unless a doubt says otherwise, by our optimiser, in which a learned potential only chooses the next point. Each energy is then a single point with a search for lower electronic states, magnetic ones included. The values in HSE06-D3(BJ), rev-vdW-DF2, RPBE and ωB97M-V are such single points on r²SCAN+rVV10's structures, and not those methods' own minima or saddles. RPBE has no dispersion term, so can put a state that dispersion binds, as it does a large adsorbed molecule, far too high.", "search": "Paths were searched with the potential PET-MAD (PET-MAD-S 1.6, learned from r²SCAN without spin), with D3(BJ) added. From 22 choices of reacting atoms it relaxed 195 poses with the bonds half made, tried to climb from 32 of them to saddles, and drove the bonds from 20 other starts, and found 16 paths, repeats included. The choices were of these sorts: at an OH bonded to two Zr, with that group's own hydrogen; at an O atom bonded to three Zr, with the proton of a neighbour, an OH bonded to two Zr; at an OH bonded to two Zr, with that group's own hydrogen, from a start that also touches an O atom bonded to three Zr. A second learned potential made 171 further searches for saddles and relaxed 200 poses of the adsorbed gas. The path that is given began as the second potential's proposal. 5 of the lowest paths were then tried in DFT. The record gives one that runs downhill from the gas if there is one, and otherwise the lowest, preferring those without side reactions. Each saddle has a negative curvature in DFT, and was followed down on both sides. A lower path, or another reaction altogether, may exist. Any barrier between the gas and the path's start wasn't searched for in DFT.", "zero_point_terms": "They are harmonic, from the vibrations of 11 atoms at and around the reacting bonds, with all the others held. Each is for r²SCAN+rVV10's own states, and needn't suit a method whose value is between others.", "warnings": "The optimiser's points go through the program's interface for dynamics, which can warn of a trajectory's energy whenever the search jumps to an unrelated structure. A real change of electronic state at a given structure shows against its single point, and is then listed as a doubt."}, "known_errors": ["This sort of step missed our check against measurements. Against 4 measured apparent activation energies, of silanes with silica's OH and of water with Al–CH₃, with zero-point terms added, r²SCAN+rVV10 was off by 0.27 eV on average (31% of their mean size), and too low in 2. On the same structures the error was 0.26 eV (30%) in HSE06-D3(BJ), 0.28 eV (33%) in rev-vdW-DF2, 0.48 eV (56%) in RPBE. Of 5 differences over 0.3 eV between those cases, r²SCAN+rVV10 had the right sign in 3, and was off by 0.45 eV (55%) on average. One reference was measured in supercritical CO₂, and one is our slope through two measured rates. No barrier of a metal precursor, or on a nitride, was checked. As a rough test of energies, one molecule's ligand exchanges in r²SCAN+rVV10 released this share of a whole cycle's measured heat, which includes the film's condensation: 72% for Al₂O₃.", "In 97 random steps of this kind, searched with one potential, a second search with twice the tries found a path more than 0.1 eV lower, or one with no barrier, in 16, where barriers averaged 0.9 eV. Three slower ones hadn't ended, and neither search can find a mechanism that wasn't among its routes.", "On our structures, mostly of non-metals, VASP's single points repeated 133 of r²SCAN+rVV10's barriers to 0.008 eV on average (1% of their mean size), and 159 reaction energies to 0.012 eV (1%). A finer k-mesh moved such values by under 0.01 eV on average (under 1%), and by 0.17 eV at most.", "Energies are electronic ones, extrapolated to no smearing, with no zero-point, thermal or entropy terms and no spin–orbit coupling. They hold for this slab and coverage, and the slab's size wasn't varied for this case."], "reacting_bonds": {"site_and_mechanism": "at an OH bonded to two Zr, with that group's own hydrogen, from a start that also touches an O atom bonded to three Zr", "bonds_to_form": ["H125–Cl130", "Mo127–O119"], "bonds_to_break": ["O119–H125"], "pairs_that_the_search_drew_together": ["Mo127–O107"], "bonds_free_to_break_or_stay": ["Mo127–Cl130"]}, "outcome": "One saddle was found on the path. The path's largest rise is from the adsorbed complex to the products apart.", "values": [{"quantity": "barrier", "definition": "The energy of the saddle less that of the adsorbed complex. The path itself starts 0.28 eV above the latter, and no barrier between those two was calculated.", "eV": {"r²SCAN+rVV10": 0.61, "HSE06-D3(BJ)": 0.65, "rev-vdW-DF2": 0.52, "RPBE": 0.29, "ωB97M-V": 0.85}, "agreement": "The slab's 4 methods with dispersion span 0.33 eV, or 54% of r²SCAN+rVV10's value.", "zero_point_term_to_add_eV": {"r²SCAN+rVV10": -0.06}}, {"quantity": "saddle's energy from the gas", "definition": "The energy of the saddle less that of the reactants apart. It's negative where the saddle lies below the gas's level.", "eV": {"r²SCAN+rVV10": -2.05, "HSE06-D3(BJ)": -2.22, "rev-vdW-DF2": -1.69, "RPBE": -0.37, "ωB97M-V": -1.83}, "agreement": "The slab's 4 methods with dispersion agree on the sign, and span 0.53 eV, or 26% of r²SCAN+rVV10's value. RPBE, without dispersion, has the same sign as r²SCAN+rVV10.", "zero_point_term_to_add_eV": {"r²SCAN+rVV10": -0.04}}, {"quantity": "reverse barrier", "definition": "The energy of the saddle less that of the path's end.", "eV": {"r²SCAN+rVV10": 0.3, "HSE06-D3(BJ)": 0.34, "rev-vdW-DF2": 0.33, "RPBE": 0.41, "ωB97M-V": 0.45}, "agreement": "The slab's 4 methods with dispersion span 0.15 eV, or 50% of r²SCAN+rVV10's value.", "zero_point_term_to_add_eV": {"r²SCAN+rVV10": 0.03}}, {"quantity": "largest rise", "definition": "Each method's own largest rise from one state to a later one, between the reactants and the products, among the states that it calculated. In r²SCAN+rVV10 it's from the adsorbed complex to the products apart.", "eV": {"r²SCAN+rVV10": 0.7, "HSE06-D3(BJ)": 0.74, "rev-vdW-DF2": 0.54, "RPBE": 0.29, "ωB97M-V": 0.85}, "agreement": "The slab's 4 methods with dispersion span 0.31 eV, or 44% of r²SCAN+rVV10's value.", "zero_point_term_to_add_eV": {"r²SCAN+rVV10": -0.13}}, {"quantity": "adsorption energy", "definition": "The energy of the adsorbed complex less that of the reactants apart. It's negative where the gas binds. The value includes a change of the surface's own, in which Zr97–O119 parted. Places near the reacting sites were searched, and DFT also began from the lowest pose of a separate search over the whole face.", "eV": {"r²SCAN+rVV10": -2.66, "HSE06-D3(BJ)": -2.87, "rev-vdW-DF2": -2.21, "RPBE": -0.66, "ωB97M-V": -2.68}, "agreement": "The slab's 4 methods with dispersion agree on the sign, and span 0.66 eV, or 25% of r²SCAN+rVV10's value. RPBE, without dispersion, has the same sign as r²SCAN+rVV10.", "zero_point_term_to_add_eV": {"r²SCAN+rVV10": 0.02}}, {"quantity": "reaction energy", "definition": "The energy of the products apart less that of the reactants apart. It's negative where the step releases energy. The surface after was relaxed from this path's end, and may not be in its lowest form.", "eV": {"r²SCAN+rVV10": -1.97, "HSE06-D3(BJ)": -2.13, "rev-vdW-DF2": -1.67, "RPBE": -0.74, "ωB97M-V": -1.94}, "agreement": "The slab's 4 methods with dispersion agree on the sign, and span 0.46 eV, or 23% of r²SCAN+rVV10's value. RPBE, without dispersion, has the same sign as r²SCAN+rVV10.", "zero_point_term_to_add_eV": {"r²SCAN+rVV10": -0.11}}, {"quantity": "reaction energy before anything leaves", "definition": "The energy of the path's end less that of the reactants apart.", "eV": {"r²SCAN+rVV10": -2.36, "HSE06-D3(BJ)": -2.55, "rev-vdW-DF2": -2.02, "RPBE": -0.78, "ωB97M-V": -2.28}, "agreement": "The slab's 4 methods with dispersion agree on the sign, and span 0.53 eV, or 22% of r²SCAN+rVV10's value. RPBE, without dispersion, has the same sign as r²SCAN+rVV10.", "zero_point_term_to_add_eV": {"r²SCAN+rVV10": -0.07}}, {"quantity": "desorption energy of what leaves", "definition": "The energy of the products apart less that of the path's end. It includes the surface's relaxation afterwards, and no barrier to it was searched for.", "eV": {"r²SCAN+rVV10": 0.39, "HSE06-D3(BJ)": 0.43, "rev-vdW-DF2": 0.35, "RPBE": 0.05, "ωB97M-V": 0.34}, "agreement": "The slab's 4 methods with dispersion agree on the sign, and span 0.09 eV, or 23% of r²SCAN+rVV10's value. RPBE, without dispersion, has the same sign as r²SCAN+rVV10.", "zero_point_term_to_add_eV": {"r²SCAN+rVV10": -0.05}}], "rate_constants": {"about": "log₁₀ of rates in s⁻¹ over one saddle at one site, by harmonic transition-state theory. Each takes its method's energies, and r²SCAN+rVV10's quantum vibrations of the atoms that the zero-point terms cover, with those under 50 cm⁻¹ raised to that. The spread is that of the methods with dispersion. It isn't the whole error, since tunnelling, other paths, anharmonic motion and the other atoms' entropy are left out. None is given where a barrier is too low for the theory, or from a molecule that the method binds by under 3kT. They haven't been checked against measurements, and aren't rates of growth or etching.", "tables": [{"of": "From the adsorbed complex over the saddle. The molecule can desorb instead, so this doesn't rank gases by how readily they react.", "rates": [{"celsius": 100, "log10_per_second": {"r²SCAN+rVV10": 4.8, "HSE06-D3(BJ)": 4.3, "rev-vdW-DF2": 6.0, "RPBE": 9.2, "ωB97M-V": 1.6}, "spread_in_decades": 4.4}, {"celsius": 200, "log10_per_second": {"r²SCAN+rVV10": 6.4, "HSE06-D3(BJ)": 6.0, "rev-vdW-DF2": 7.3, "RPBE": 9.8, "ωB97M-V": 3.8}, "spread_in_decades": 3.5}, {"celsius": 300, "log10_per_second": {"r²SCAN+rVV10": 7.4, "HSE06-D3(BJ)": 7.0, "rev-vdW-DF2": 8.1, "RPBE": 10.2, "ωB97M-V": 5.3}, "spread_in_decades": 2.8}, {"celsius": 400, "log10_per_second": {"r²SCAN+rVV10": 8.1, "HSE06-D3(BJ)": 7.8, "rev-vdW-DF2": 8.7, "RPBE": 10.5, "ωB97M-V": 6.3}, "spread_in_decades": 2.4}]}, {"of": "Backwards from the path's end over the saddle. The molecule can desorb instead, so this doesn't rank gases by how readily they react.", "rates": [{"celsius": 100, "log10_per_second": {"r²SCAN+rVV10": 7.2, "HSE06-D3(BJ)": 6.7, "rev-vdW-DF2": 6.8, "RPBE": null, "ωB97M-V": 5.2}, "spread_in_decades": 2.0}, {"celsius": 200, "log10_per_second": {"r²SCAN+rVV10": 8.0, "HSE06-D3(BJ)": 7.7, "rev-vdW-DF2": 7.7, "RPBE": null, "ωB97M-V": 6.5}, "spread_in_decades": 1.5}, {"celsius": 300, "log10_per_second": {"r²SCAN+rVV10": 8.6, "HSE06-D3(BJ)": 8.3, "rev-vdW-DF2": 8.4, "RPBE": null, "ωB97M-V": 7.3}, "spread_in_decades": 1.3}, {"celsius": 400, "log10_per_second": {"r²SCAN+rVV10": 9.0, "HSE06-D3(BJ)": 8.8, "rev-vdW-DF2": 8.8, "RPBE": null, "ωB97M-V": 7.9}, "spread_in_decades": 1.1}]}]}, "notes": ["A separate search over sites and conformers found no product of this equation alone that lies more than 0.05 eV below this path's."], "states": {"about": "All of these are r²SCAN+rVV10's, unless a key names another method. An atom's number is its place in the cell, and a bonded neighbour is any atom within about 1.3 times the sum of the covalent radii, which at a saddle can be a mere contact. Energies count from the surface before the step, with any arriving gas far away. An imaginary wavenumber is from DFT's curvature along a direction that the optimiser's model gave, so its size is a lower limit. Stiff vibrations are the harmonic ones above 1300 cm⁻¹, of the atoms around the reacting bonds alone. A slab's gap and edges are those of the whole thin slab at its k-points, surface states and underside included, so they aren't the material's own. Where a molecule has no bound empty level, its LUMO is a state of its box. The dipole is the whole cell's, and is positive where its positive end is on top.", "in_order": [{"state": "the surface before the step", "is": "a minimum", "lengths_Å": {"O119–H125": 0.96}, "stiff_vibrations_per_cm": [3778], "bonded_neighbours_Å": {"O107": "Zr100 2.05, Zr103 2.17, Zr97 2.20", "O119": "H125 0.96, Zr97 2.19, Zr103 2.36", "H125": "O119 0.96"}, "bader_charges_e": {"O107": -1.3, "O119": -1.26, "H125": 0.56}, "gap_eV": {"r²SCAN+rVV10": 4.43, "HSE06-D3(BJ)": 5.56}, "band_edges_from_the_vacuum_eV": {"r²SCAN+rVV10": {"highest_filled": -6.52, "lowest_empty": -2.09}, "HSE06-D3(BJ)": {"highest_filled": -7.22, "lowest_empty": -1.67}}, "dipole_e_Å": 0.0}, {"state": "the arriving gas", "is": "a molecule of MoO₂Cl₂", "lengths_Å": {"Mo127–Cl130": 2.25}, "bonded_neighbours_Å": {"Mo127": "O128 1.68, O129 1.68, Cl131 2.25, Cl130 2.25", "Cl130": "Mo127 2.25"}, "bader_charges_e": {"Mo127": 2.46, "Cl130": -0.48}, "homo_lumo_gap_eV": {"r²SCAN+rVV10": 4.18, "HSE06-D3(BJ)": 5.28}}, {"state": "the adsorbed complex", "is": "a minimum off the path, the lowest that was found with the gas whole, which may lie at another site", "energy_eV": -2.66, "lengths_Å": {"Mo127–Cl130": 2.57, "Mo127–O107": 2.0, "O129–Zr97": 2.24}, "stiff_vibrations_per_cm": [3846], "bonded_neighbours_Å": {"Zr97": "O110 2.02, O95 2.12, O89 2.13, O77 2.17, O86 2.18, O129 2.24, O107 2.26", "O107": "Mo127 2.00, Zr100 2.24, Zr97 2.26, Zr103 2.49", "Mo127": "O128 1.70, O129 1.75, O107 2.00, O119 2.19, Cl131 2.29, Cl130 2.57", "O129": "Mo127 1.75, Zr97 2.24", "Cl130": "Mo127 2.57, Zr100 2.89"}, "bader_charges_e": {"Zr97": 2.67, "O107": -1.27, "Mo127": 2.65, "O129": -0.96, "Cl130": -0.67, "sum over the atoms from the gas": -0.31}, "gap_eV": {"r²SCAN+rVV10": 2.57, "HSE06-D3(BJ)": 3.61}, "dipole_e_Å": -0.5, "other_bonds_since_the_reactants": "Zr97–O129 and Zr100–Cl130 formed, and Zr97–O119 parted"}, {"state": "the path's start", "is": "a minimum", "energy_eV": -2.38, "lengths_Å": {"H125–Cl130": 3.26, "Mo127–O119": 2.09, "O119–H125": 0.96, "Mo127–O107": 1.98, "Mo127–Cl130": 2.57}, "stiff_vibrations_per_cm": [3831], "bonded_neighbours_Å": {"O107": "Mo127 1.98, Zr100 2.25, Zr103 2.32, Zr97 2.42", "O119": "H125 0.96, Mo127 2.09, Zr103 2.19", "H125": "O119 0.96", "Mo127": "O128 1.72, O129 1.79, O107 1.98, O119 2.09, Cl131 2.30, Cl130 2.57", "Cl130": "Mo127 2.57"}, "bader_charges_e": {"O107": -1.25, "O119": -1.24, "H125": 0.61, "Mo127": 2.69, "Cl130": -0.66, "sum over the atoms from the gas": -0.38}, "gap_eV": {"r²SCAN+rVV10": 2.17, "HSE06-D3(BJ)": 3.12}, "dipole_e_Å": -0.64, "other_bonds_since_the_reactants": "Zr97–O129 and Zr100–O128 formed, and Zr97–O119 parted"}, {"state": "the saddle", "is": "a saddle", "energy_eV": -2.05, "lengths_Å": {"H125–Cl130": 1.77, "Mo127–O119": 1.93, "O119–H125": 1.07, "Mo127–O107": 2.07, "Mo127–Cl130": 3.38}, "angles_deg": {"O119–H125–Cl130": 157, "Mo127–Cl130–H125": 42, "H125–O119–Mo127": 102, "Cl130–Mo127–O119": 55}, "imaginary_wavenumber_per_cm": 58, "stiff_vibrations_per_cm": [2021], "bonded_neighbours_Å": {"O107": "Mo127 2.07, Zr97 2.25, Zr103 2.26, Zr100 2.30", "O119": "H125 1.07, Mo127 1.93, Zr103 2.29", "H125": "O119 1.07", "Mo127": "O128 1.72, O129 1.75, O119 1.93, O107 2.07, Cl131 2.26", "Cl130": "none"}, "bader_charges_e": {"O107": -1.3, "O119": -1.17, "H125": 0.59, "Mo127": 2.67, "Cl130": -0.69}, "gap_eV": {"r²SCAN+rVV10": 1.83, "HSE06-D3(BJ)": 2.68}, "dipole_e_Å": -0.85, "other_bonds_since_the_reactants": "Zr97–O129 and Zr100–O128 formed, and Zr97–O119 parted"}, {"state": "the path's end", "is": "a minimum", "energy_eV": -2.36, "lengths_Å": {"H125–Cl130": 1.31, "Mo127–O119": 1.8, "O119–H125": 1.77, "Mo127–O107": 2.12, "Mo127–Cl130": 4.42}, "stiff_vibrations_per_cm": [2504], "bonded_neighbours_Å": {"O107": "Mo127 2.12, Zr97 2.22, Zr100 2.24, Zr103 2.24", "O119": "Mo127 1.80, Zr103 2.22", "H125": "Cl130 1.31", "Mo127": "O128 1.75, O129 1.77, O119 1.80, O107 2.12, Cl131 2.28", "Cl130": "H125 1.31"}, "bader_charges_e": {"O107": -1.31, "O119": -1.06, "H125": 0.38, "Mo127": 2.67, "Cl130": -0.4}, "gap_eV": {"r²SCAN+rVV10": 2.61, "HSE06-D3(BJ)": 3.63}, "dipole_e_Å": -0.56, "other_bonds_since_the_reactants": "Zr97–O129 and Zr100–O128 formed, and Zr97–O119 parted"}, {"state": "the surface after the step", "is": "a minimum", "lengths_Å": {"Mo127–O119": 1.78, "Mo127–O107": 2.14}, "bonded_neighbours_Å": {"O107": "Mo127 2.14, Zr97 2.21, Zr100 2.23, Zr103 2.24", "O119": "Mo127 1.78, Zr103 2.21", "Mo127": "O128 1.75, O129 1.78, O119 1.78, O107 2.14, Cl131 2.28"}, "bader_charges_e": {"O107": -1.32, "O119": -1.02, "Mo127": 2.66}, "gap_eV": {"r²SCAN+rVV10": 2.74, "HSE06-D3(BJ)": 3.77}, "band_edges_from_the_vacuum_eV": {"r²SCAN+rVV10": {"highest_filled": -7.1, "lowest_empty": -4.36}, "HSE06-D3(BJ)": {"highest_filled": -7.8, "lowest_empty": -4.04}}, "dipole_e_Å": -0.42, "other_bonds_since_the_reactants": "Zr97–O129 and Zr100–O128 formed, and Zr97–O119 parted"}, {"state": "the leaving gas", "is": "a molecule of HCl", "lengths_Å": {"H125–Cl130": 1.28}, "stiff_vibrations_per_cm": [2972], "bonded_neighbours_Å": {"H125": "Cl130 1.28", "Cl130": "H125 1.28"}, "bader_charges_e": {"H125": 0.29, "Cl130": -0.29}, "homo_lumo_gap_eV": {"r²SCAN+rVV10": 7.77, "HSE06-D3(BJ)": 8.29}}]}, "structures": {"about": "Positions in Å of the reacting groups and the atoms that hold them, with the vacuum along +z. The slab is periodic in its plane, so two bonded atoms may be printed a cell apart. The minima and saddles are r²SCAN+rVV10's.", "the path's start": "Zr97 7.64 2.03 14.31; Zr100 10.26 -0.52 14.48; Zr103 10.80 3.71 14.77; O107 9.88 1.61 15.12; O119 10.01 3.35 16.78; H125 10.10 3.90 17.56; Mo127 9.37 1.38 17.02; O128 9.58 -0.31 16.80; O129 7.69 1.65 16.46; Cl130 11.77 1.13 17.92; Cl131 8.83 1.88 19.19", "the saddle": "Zr97 7.64 2.03 14.25; Zr100 10.25 -0.48 14.46; Zr103 10.79 3.67 14.77; O107 9.73 1.69 15.00; O119 10.19 3.22 16.93; H125 11.01 3.13 17.62; Mo127 9.38 1.48 17.03; O128 10.16 -0.04 16.80; O129 7.72 1.42 16.46; Cl130 12.31 2.31 18.50; Cl131 8.97 1.58 19.25", "the path's end": "Zr97 7.64 2.03 14.25; Zr100 10.25 -0.46 14.47; Zr103 10.76 3.66 14.76; O107 9.73 1.67 14.91; O119 10.14 3.21 16.85; H125 11.35 3.99 17.88; Mo127 9.42 1.57 17.01; O128 10.31 0.09 16.75; O129 7.74 1.49 16.45; Cl130 12.48 4.46 18.35; Cl131 9.18 1.55 19.27"}, "run_times": ["search for the step's paths with the learned potential PET-MAD and D3(BJ) (131 atoms): 3,194 s on 16 vCPUs (Intel Xeon).", "first guesses at the step's saddles with the learned potential PET-MAD and D3(BJ) (131 atoms): 472 s on 16 vCPUs (AMD EPYC).", "searches for saddles and their ends with a learned potential, and not DFT, 3 runs (131 atoms): 32 to 451 s each on one shared H100.", "turning groups about their bonds, with no energies: 2 s on 4 vCPUs (Intel Xeon).", "relaxations with a learned potential, and not DFT, 2 runs (129 to 131 atoms): 41 to 50 s each on one shared H100.", "checks of the proposed structures with the learned potential PET-MAD and D3(BJ), 2 runs (131 atoms): 49 to 444 s each on 8 vCPUs (AMD EPYC, Intel Xeon).", "r²SCAN+rVV10 relaxation in our DFT code, with the learned potential PET-MAD choosing the steps, 12 runs (126 to 131 atoms): 53 to 181 s each on 16 vCPUs (AMD EPYC, AMD EPYC 9755).", "r²SCAN+rVV10 single point in our DFT code, with a search for lower electronic states, 15 runs (126 to 131 atoms): 103 to 243 s each on 16 vCPUs (AMD EPYC, AMD EPYC 9755, Intel Xeon).", "r²SCAN+rVV10 relaxation of a molecule in our DFT code, with the learned potential PET-MAD choosing the steps, 2 runs (2 to 5 atoms): 17 to 31 s each on 8 vCPUs (AMD EPYC).", "r²SCAN+rVV10 single point of a molecule in our DFT code, with a search for lower electronic states, 2 runs (2 to 5 atoms): 25 s each on 8 vCPUs (AMD EPYC).", "r²SCAN+rVV10 search for saddles and their ends in our DFT code, with the learned potential PET-MAD choosing the steps (131 atoms): 1,261 s on 16 vCPUs (AMD EPYC).", "search for the lowest product with the learned potential PET-MAD and D3(BJ) (131 atoms): 765 s on 16 vCPUs (AMD EPYC).", "relaxations with the learned potential PET-MAD and D3(BJ) (129 atoms): 212 s on 16 vCPUs (Intel Xeon).", "rev-vdW-DF2 single point of a molecule in our DFT code, with a search for lower electronic states, 2 runs (2 to 5 atoms): 18 to 24 s each on 8 vCPUs (AMD EPYC).", "RPBE single point of a molecule in our DFT code, with a search for lower electronic states, 2 runs (2 to 5 atoms): 9 to 12 s each on 8 vCPUs (AMD EPYC).", "HSE06-D3(BJ) single point of a molecule in our DFT code, with a search for lower electronic states, 2 runs (2 to 5 atoms): 19 to 24 s each on 8 vCPUs (AMD EPYC).", "ωB97M-V single point of a molecule in our DFT code, with a search for lower electronic states, 2 runs (2 to 5 atoms): 39 to 58 s each on 8 vCPUs (AMD EPYC).", "rev-vdW-DF2 single point in our DFT code, with a search for lower electronic states (126 atoms): 51 s on 16 vCPUs (AMD EPYC).", "RPBE single point in our DFT code, with a search for lower electronic states (126 atoms): 57 s on 16 vCPUs (AMD EPYC).", "HSE06-D3(BJ) single point in our DFT code, with a search for lower electronic states (126 atoms): 25 s on one H200.", "ωB97M-V single point in our DFT code, with a search for lower electronic states (126 atoms): 35 s on one H200.", "rev-vdW-DF2 single points on 5 structures in our DFT code, with a search for lower electronic states (131 atoms): 491 s on 16 vCPUs (AMD EPYC 9755).", "RPBE single points on 5 structures in our DFT code, with a search for lower electronic states (131 atoms): 377 s on 16 vCPUs (AMD EPYC 9755).", "HSE06-D3(BJ) single points on 5 structures in our DFT code, with a search for lower electronic states (131 atoms): 3,706 s on 16 vCPUs (AMD EPYC 9755).", "ωB97M-V single points on 5 structures in our DFT code, with a search for lower electronic states (131 atoms): 15,562 s on 16 vCPUs (AMD EPYC 9755).", "r²SCAN+rVV10 force constants by finite differences in our DFT code, 6 runs (126 to 131 atoms): 437 to 1,163 s each on 16 vCPUs (AMD EPYC, AMD EPYC 9755, Intel Xeon 6975P-C).", "r²SCAN+rVV10 force constants by finite differences in our DFT code, 2 runs (2 to 5 atoms): 32 to 70 s each on 8 vCPUs (AMD EPYC).", "search for paths from the adsorbed complex with the learned potential PET-MAD and D3(BJ) (131 atoms): 3,523 s on 8 vCPUs (AMD EPYC 9755).", "r²SCAN+rVV10 search for a saddle in our DFT code, with the learned potential PET-MAD choosing the steps (131 atoms): 204 s on 16 vCPUs (AMD EPYC 9755)."]}